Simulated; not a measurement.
{"formula": "GdMgAg2", "space_group": "Fm-3m", "property": "plasma frequency and Fermi velocity", "method": {"name": "r²SCAN", "program": "The DFT code and BoltzTraP2 26.3.1", "known_error": "In our tests on 28 metals, its plasma frequencies missed the measured ones by 13% in the median and were mostly too high, most of all in the magnets Fe and FeSn, at 1.7 and 2.6 times the measured."}, "notes": ["BoltzTraP2 interpolated the bands from 735 irreducible k-points. The sums over the Fermi surface are at 300 K, without spin–orbit coupling, averaged over magnetic domains. The plasma frequency is Drude's, unscreened. All electrons are taken to have one mean free path λ, which isn't calculated. Correlations that make electrons heavier are left out.", "These are the figures of the magnetic order that is given, and can change much with that order.", "The remaining notes are on the crystal's structure and ground state.", "r²SCAN can choose the wrong magnetic order in a metal."], "caution": "The crystal's structure or ground state is in some doubt; see the notes after the results.", "structure": {"cell": {"a": 7.011}, "sites": [["Gd", "4a", 0, 0, 0], ["Mg", "4b", 0.5, 0.5, 0.5], ["Ag", "8c", 0.25, 0.25, 0.25]], "relaxed_in": "r²SCAN", "starting_structure": "a calculated one from the Materials Project"}, "values": {"plasma_frequency_eV": 4.81, "rms_fermi_velocity_1e5_m_per_s": 5.24, "resistivity_times_mean_free_path_1e-16_ohm_m2": 12.2}, "ground_state": {"method": "r²SCAN", "program": "dft", "energy_above_hull_meV_per_atom": 3, "magnetic_order": "antiferromagnetic", "kind_of_order_is_decided_in_this_method": false}, "notes_on_the_results": {"notes": ["On their own k-mesh, these sums have 0.69 states per eV and atom at the Fermi level.", "The remaining notes are on the crystal's structure and ground state.", "The magnetic order is undecided, since the lowest states are too close to rank with confidence.", "In its magnetic order, a distortion strains the crystal by up to 0.8%, which is averaged out in the structure that is given."]}, "run_times": {"this_property": ["r²SCAN single point with band energies, 8 runs (8 atoms, 1,372 k-points, spin-polarised): from 28 s (bands at 60 k-points) to 52 s (bands at 320 k-points) on 16 vCPUs (Intel Xeon), summing to 5.3 min.", "BoltzTraP2, band interpolation and Boltzmann transport, 4 runs (8 atoms, 12 bands): from 8 s (280 irreducible k-points) to 13 s (60 irreducible k-points) on 4 vCPUs (AMD EPYC), summing to 41 s.", "Together these used 88 vCPU-minutes."]}}